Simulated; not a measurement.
{"formula": "BaMgPdSn2", "space_group": "P4/nmm", "property": "orbital make-up of the electronic states", "method": {"name": "r²SCAN, with Löwdin's projections of the states", "program": "our DFT code", "known_error": "In our tests on 61 crystals, our DFT code and VASP agreed within 0.05 eV on a centre and 1 point on a share nine times in ten, but another choice of orbitals often changes a share by 10 to 60% of itself, and typically moves a centre by 0.1 eV, or by 0.3 for an early metal's d and 0.7 for a metal's p."}, "notes": ["Our DFT code projects the states on free atoms' orbitals, made orthogonal by Löwdin's method, and our own script averages over energy, so counts and shares are approximate.", "A shell's centre is the mean energy of the middle 80% of its filled states, over all its element's atoms, and its marks are the means around their 10% and 90% points. Its count includes its share of the bonds, so a formally empty shell has one too.", "Energies are from the Fermi level, and states are counted down to −12 eV, or −17 for Ba 5p, Sn 5s and Sn 5p. A shell may have gaps between its marks, so its centre is a mean and needn't be a level. Weight in a distant band can pull a mark far out, and the centre too.", "Densities of states are of both spins, and are converged to about 5%, except beside narrow peaks and in dips. Those at the Fermi level are averaged over about 0.1 eV, so beside a steep edge they take in its tail.", "The rest of the states lies in shells that aren't named, such as most elements' outer s, or in no orbital, as between the atoms. Most metals' empty p shells aren't projected on, so their neighbours' counts and shares take in part of that weight.", "The empty d shell of Ba is projected on for the shares, and not for the counts.", "The d shell of Ba is wide enough to take in part of the neighbours' states, so its weight at the Fermi level can be too high.", "These states are calculated without spin–orbit coupling, which would split Ba 5p and Sn 5p."], "structure": {"origin_choice": 2, "cell": {"a": 4.781, "c": 11.684}, "sites": [["Ba", "2c", 0.25, 0.25, 0.2625], ["Mg", "2a", 0.75, 0.25, 0], ["Pd", "2c", 0.25, 0.25, 0.615], ["Sn", "2b", 0.75, 0.25, 0.5], ["Sn", "2c", 0.25, 0.25, 0.8488]], "relaxed_in": "r²SCAN", "starting_structure": "a calculated one from the Open Quantum Materials Database"}, "values": {"filled_shells": {"Ba 5p": {"electrons_per_atom": 6.0, "centre_eV": -13.5, "lower_mark_eV": -13.6, "upper_mark_eV": -13.0}, "Pd 4d": {"electrons_per_atom": 9.4, "centre_eV": -3.15, "lower_mark_eV": -4.2, "upper_mark_eV": -1.9}, "Sn 5s": {"electrons_per_atom": 1.6, "centre_eV": -7.15, "lower_mark_eV": -8.7, "upper_mark_eV": -2.8}, "Sn 5p": {"electrons_per_atom": 3.4, "centre_eV": -2.08, "lower_mark_eV": -4.9, "upper_mark_eV": -0.4}}, "states_at_the_fermi_level_per_eV_per_atom": 0.42, "mean_states_per_eV_per_atom_in_ranges_from_the_fermi_level": {"−1.5 to 0 eV": 0.6, "−0.3 to 0 eV": 0.44, "0 to 0.3 eV": 0.39, "0 to 1.5 eV": 0.3}, "shares_at_the_fermi_level_percent": {"Sn 5p": 56, "Ba 5d": 18, "Pd 4d": 13, "Sn 5s": 6, "the rest": 8}, "states_at_the_fermi_level_per_eV_per_atom_of_its_element": {"Ba 5d": 0.37, "Pd 4d": 0.27, "Sn 5s": 0.062, "Sn 5p": 0.59}}, "ground_state": {"method": "r²SCAN", "program": "our DFT code", "energy_above_hull_meV_per_atom": 25, "magnetic_order": "none"}, "notes_on_the_results": {"notes": ["Within 1.5 eV of the Fermi level the density of states, per eV and atom and averaged over about 0.1 eV, is highest (0.78) at −1.05 eV. Within 1.5 eV of the Fermi level it is lowest (0.15) at +1.30 eV."]}, "run_times": {"this_property": ["Our DFT code, r²SCAN single point with density of states, 2 runs (10 atoms, 192 k-points, 1,176-point k-mesh for the density of states): 21 to 24 s each on 16 vCPUs (AMD EPYC).", "Of these, the runs added for the analysis of the shells (methods run: r²SCAN) used 6.4 vCPU-minutes.", "Of these, the runs added for the analysis of the Fermi level (methods run: r²SCAN) used 5.6 vCPU-minutes.", "A calculation may also rest on runs that weren't added for it."]}}